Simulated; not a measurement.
{"formula": "CaH4C4O6", "space_group": "C222_1", "property": "relaxed structure and formation energy", "method": {"name": "r²SCAN", "program": "dft", "known_error": "On oxides and halides in our tests, it missed measured formation enthalpies by 0.07 eV per atom and volumes by 1% on average. Its competing phases and elements may have used any of our builds. Put on one zero, their energies agreed within 0.13 meV per atom in nine of ten, but about one magnetic run in fifty ended in another state."}, "notes": ["The hull is built from a list of measured and predicted phases of these elements, in the same method. Most of those were relaxed by a learned potential and then loosely by DFT, which in a few left the potential's cell as it was.", "The formation energy leaves out zero-point energy, which matters with so much hydrogen.", "An organic compound can lie far above the hull and still keep, since its bonds change only over high barriers.", "A label such as H1 counts that element's sites, in the structure's order.", "The formation energy is relative to fcc Ca, H₂ molecules, graphite and O₂ molecules.", "Another structure of this formula may hold other molecules, as an isomer does, and then isn't a form of the same compound.", "The gap in r²SCAN is typically 20 to 30% too narrow, by our tests."], "values": {"formation_energy_eV_per_atom": -1.229, "energy_above_hull_meV_per_atom": 137, "cohesive_energy_eV_per_atom": 5.16, "band_gap_eV": 5.22, "gap_is_direct": false, "least_direct_gap_eV": 5.31, "density_g_per_cm3": 2.29, "volume_Å3_per_atom": 9.08, "magnetic_order": "none", "dimensions_of_bonding": 3, "is_polar": false, "nearest_neighbours_Å": {"H–O": 0.99, "H–C": 1.1, "C–O": 1.26, "Ca–O": 2.36}, "neighbours": {"Ca": "8 O at 2.36 to 2.58 Å", "H1": "1 C at 1.10 Å", "H2": "1 O at 0.99 Å, facing 1 O at 1.70 Å (O–H···O 155°)", "C1": "1 H at 1.10 Å, 1 O at 1.41 Å and 2 C at 1.53 and 1.55 Å", "C2": "2 O at 1.26 Å (126° apart) and 1 C at 1.53 Å", "O1": "1 C at 1.26 Å and 2 Ca at 2.43 and 2.58 Å", "O2": "1 C at 1.26 Å and 1 Ca at 2.44 Å", "O3": "1 H at 0.99 Å, 1 C at 1.41 Å and 1 Ca at 2.36 Å"}, "lowest_mixture_of_other_formulas": [{"formula": "H2O", "space_group": "Cmc2_1", "share_of_atoms": 0.4, "formation_energy_eV_per_atom": -1.045, "structure_is_from": "the Materials Project"}, {"formula": "CaCO3", "space_group": "R-3c", "share_of_atoms": 0.333, "formation_energy_eV_per_atom": -2.433, "structure_is_from": "the Materials Project"}, {"formula": "C", "share_of_atoms": 0.167}, {"formula": "CO2", "space_group": "Pa-3", "share_of_atoms": 0.1, "formation_energy_eV_per_atom": -1.365, "structure_is_from": "the Materials Project"}], "energy_above_that_mixture_meV_per_atom": 137}, "measured": ["Measured at an unlisted temperature: a = 7.618 Å, b = 9.945 Å and c = 7.219 Å (Personal communication to COD, 2016; COD 3500038). The relaxed volume is 0.4% smaller. In the measured cell, the relaxed fractional coordinates put every atom but H within 0.03 Å of its measured place, and every H within 0.16 Å. A measured place of H is often rough, above all where it was found with X-rays, which hardly see H and put it too near the atom that it is bonded to.", "Measured: volume 9.19 Å³/atom (298 K, diffraction).", "Measured: volume 9.12 Å³/atom (293 K, diffraction)."], "structure": {"cell": {"a": 7.64, "b": 9.894, "c": 7.206}, "sites": [["Ca", "4b", 0, 0.0883, 0.25], ["H", "8c", -0.0043, 0.3828, 0.5421], ["H", "8c", 0.1597, 0.4502, 0.2614], ["C", "8c", 0.0681, 0.3623, 0.6702], ["C", "8c", 0.1571, 0.2253, 0.6462], ["O", "8c", 0.0679, 0.1323, 0.5738], ["O", "8c", 0.1873, 0.2856, 0.2021], ["O", "8c", 0.2002, 0.4588, 0.7019]], "relaxed_in": "r²SCAN", "before_relaxation": {"source": "a measured one from the Crystallography Open Database", "space_group": "C222_1", "cell": {"a": 7.618, "b": 9.945, "c": 7.219}, "sites": [["Ca", "4b", 0, 0.0887, 0.25], ["H", "8c", 0.0066, 0.3818, 0.5542], ["H", "8c", 0.17, 0.456, 0.279], ["C", "8c", 0.0676, 0.36, 0.6698], ["C", "8c", 0.157, 0.224, 0.6481], ["O", "8c", 0.0684, 0.1316, 0.5743], ["O", "8c", 0.1875, 0.2864, 0.2022], ["O", "8c", 0.1991, 0.4576, 0.7013]]}}, "notes_on_the_results": {"notes": ["DFT reaches this structure both by itself and after a learned potential has taken the relaxation's first steps. No distortion of lower symmetry was looked for, except any that an order of spins or orbitals brings, so the crystal may be unstable against one.", "Through its 8 O, Ca shares edges with 2 Ca. That count leaves out C.", "Another structure of this formula, a measured one (COD 4105176) in space group C2/c, lies 4 meV per atom below the crystal, which counts as a tie, and its volume is about 3% larger.", "The relaxed crystal is itself among the listed phases, and the Materials Project or the COD lists a sample in its space group.", "No moments survive from a start with parallel spins.", "The band gap is indirect, from a point near k = (0.5, 0, 0) to the zone-boundary point k = (0, 0, 0.5). The least direct gap lies at Γ. Here k is in the reciprocal axes of the conventional cell."]}, "run_times": {"relaxation_and_ground_state": ["The learned potential PET-MAD, first guess at the structure, which DFT may not use (30 atoms): 12 s on 4 vCPUs (Intel Xeon).", "r²SCAN single point, 2 runs (30 atoms, 36 k-points, spin-polarised): 32 to 36 s each on 4 vCPUs (AMD EPYC).", "r²SCAN single point (30 atoms, 144 k-points): 10 s on 16 vCPUs (AMD EPYC).", "r²SCAN relaxation, 2 runs (30 atoms, 36 k-points): 11 s (7 steps) and 12 s (8 steps) on 16 vCPUs (AMD EPYC).", "r²SCAN single point with band energies (30 atoms, 36 k-points, bands at 54 k-points): 12 s on 16 vCPUs (AMD EPYC).", "r²SCAN single point with band energies (30 atoms, 36 k-points, bands at 15 k-points): 24 s on 4 vCPUs (AMD EPYC).", "Together these used 19 vCPU-minutes."]}}